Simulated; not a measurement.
{"material": "amorphous La₀.₇Al₀.₃O₁.₅ on GaN", "family": "amorphous insulators on GaN and silicon carbide", "design": {"channel": "GaN", "host": "La", "guest": "Al", "share": 0.3, "nitrogen": 0}, "what": "one periodic stack of amorphous La₀.₇Al₀.₃O₁.₅ and GaN(0001), with two interfaces", "formula": "Al12Ga120La28H18N120O69", "method": "Quenched from the melt with the learned potential PET-MAD, and partly relaxed in r²SCAN with the channel's inner planes held. The barriers use this stack's line-up, HSE06 edges for the channel, and dielectric-dependent PBE0 edges for the vibrating glass. The channel is two mirrored halves, whose backs are capped with hydrogen and face each other across a gap.", "check_against_measurements": {"summary": "Barriers for holes were compared with 18 photoemission values from three groups, mostly of simple oxides on GaN. A change of insulator within one group's values was 0.63 eV off, against 1.03 eV for predicting no change, but among the metal oxides alone it was hardly better than predicting no change. Barriers for electrons failed the same check (1.6 eV off, no better than no change), and oxynitrides, the interface's own dipole and the other properties are unchecked.", "properties": {"barrier for holes": {"bar": "missed, with an error in a change of 0.63 eV, where 0.5 was allowed and predicting no change gives 1.03", "least_change_taken_as_resolved": "0.65 eV"}}, "failed": {"barrier for electrons": "an error in a change of 1.63 eV, against a bar of 0.50 and 1.60 for predicting no change"}}, "known_limit": "Against 12 measured cases on GaN and SiC, ten of this method's conduction edges were within about 0.8 eV, as often high as low. MgO's was about 3 eV too low, and that of an oxide of Al and Ti 1.5 eV too high. So a change in the barrier for electrons between insulators was no better than predicting none.", "caveats": ["By our own rule, a cell is partly crystallised if its cations' strongest Bragg peak is over half a perfect crystal's. Glassy ones have 0.15 to 0.4 of it, and some lie between.", "The hybrid's gaps of these glasses can miss those of real films by about 2 eV either way. Silica's is 9.9 eV against a measured 8.9 (Afanas'ev and Stesmans, 2000), and MgO's barriers on GaN are 2.3 eV for holes and 0.1 for electrons, against a measured 1.2 and 2.8 (Supardan and colleagues, 2019)."], "against_photoemission": "This very pair wasn't compared. In the check's La₂O₃ on GaN, the barrier for holes is 0.97 eV below one group's measured value. This design may miss by another amount.", "quench_ps": 13.8, "partly_crystallised": false, "strongest_bragg_peak_of_the_cations": 0.29, "barriers_ev": {"electrons": 1.541, "holes": 0.811}, "r2scan_gap_at_one_k_point_ev": 2.417, "largest_force_left_ev_angstrom": 0.13, "structure_from_learned_potential": {"lattice_angstrom": [[9.567, 5.524, 0.0], [-9.567, 5.524, 0.0], [0.0, 0.0, 46.608]], "sites_fractional": [["Ga", 0.9849, 0.48, 0.6], ["Ga", 0.1579, 0.827, 0.6036], ["Ga", 0.0081, 0.0154, 0.6037], ["Ga", 0.1735, 0.3397, 0.6006], ["Ga", 0.3366, 0.6707, 0.6037], ["Ga", 0.34, 0.1616, 0.6036], ["Ga", 0.5038, 0.502, 0.6044], ["Ga", 0.6755, 0.8417, 0.6044], ["Ga", 0.508, 0.0025, 0.6002], ["Ga", 0.6751, 0.3328, 0.5961], ["Ga", 0.8323, 0.6645, 0.6012], ["Ga", 0.8415, 0.1882, 0.5992], ["N", 0.1588, 0.6578, 0.5906], ["N", 0.3321, 0.9918, 0.5891], ["N", 0.1788, 0.1729, 0.5887], ["N", 0.3419, 0.5068, 0.5889], ["N", 0.505, 0.8337, 0.5888], ["N", 0.5053, 0.334, 0.5896], ["N", 0.6679, 0.6704, 0.5894], ["N", 0.8382, 0.0127, 0.5898], ["N", 0.6682, 0.1668, 0.5849], ["N", 0.8348, 0.5025, 0.5858], ["N", 0.9976, 0.8387, 0.5894], ["N", 0.0115, 0.3358, 0.5844], ["Ga", 0.1662, 0.6657, 0.5472], ["Ga", 0.3327, 0.9988, 0.5467], ["Ga", 0.168, 0.1672, 0.5467], ["Ga", 0.3348, 0.5014, 0.5468], ["Ga", 0.5009, 0.8326, 0.5467], ["Ga", 0.4991, 0.3336, 0.5464], ["Ga", 0.6661, 0.6672, 0.5471], ["Ga", 0.8339, 0.001, 0.547], ["Ga", 0.6665, 0.1656, 0.5439], ["Ga", 0.8344, 0.5015, 0.5444], ["Ga", 0.0001, 0.8346, 0.5469], ["Ga", 0.0017, 0.3336, 0.544], ["N", 0.0, 0.5, 0.5325], ["N", 0.1667, 0.8333, 0.5325], ["N", 0.0, 0.0, 0.5325], ["N", 0.1667, 0.3333, 0.5325], ["N", 0.3333, 0.6667, 0.5325], ["N", 0.3333, 0.1667, 0.5325], ["N", 0.5, 0.5, 0.5325], ["N", 0.6667, 0.8333, 0.5325], ["N", 0.5, 0.0, 0.5325], ["N", 0.6667, 0.3333, 0.5325], ["N", 0.8333, 0.6667, 0.5325], ["N", 0.8333, 0.1667, 0.5325], ["Ga", 0.0, 0.5, 0.4905], ["Ga", 0.1667, 0.8333, 0.4905], ["Ga", 0.0, 0.0, 0.4905], ["Ga", 0.1667, 0.3333, 0.4905], ["Ga", 0.3333, 0.6667, 0.4905], ["Ga", 0.3333, 0.1667, 0.4905], ["Ga", 0.5, 0.5, 0.4905], ["Ga", 0.6667, 0.8333, 0.4905], ["Ga", 0.5, 0.0, 0.4905], ["Ga", 0.6667, 0.3333, 0.4905], ["Ga", 0.8333, 0.6667, 0.4905], ["Ga", 0.8333, 0.1667, 0.4905], ["N", 0.1667, 0.6667, 0.4768], ["N", 0.3333, 1.0, 0.4768], ["N", 0.1667, 0.1667, 0.4768], ["N", 0.3333, 0.5, 0.4768], ["N", 0.5, 0.8333, 0.4768], ["N", 0.5, 0.3333, 0.4768], ["N", 0.6667, 0.6667, 0.4768], ["N", 0.8333, 1.0, 0.4768], ["N", 0.6667, 0.1667, 0.4768], ["N", 0.8333, 0.5, 0.4768], ["N", 0.0, 0.8333, 0.4768], ["N", 1.0, 0.3333, 0.4768], ["Ga", 0.1667, 0.6667, 0.4348], ["Ga", 0.3333, 1.0, 0.4348], ["Ga", 0.1667, 0.1667, 0.4348], ["Ga", 0.3333, 0.5, 0.4348], ["Ga", 0.5, 0.8333, 0.4348], ["Ga", 0.5, 0.3333, 0.4348], ["Ga", 0.6667, 0.6667, 0.4348], ["Ga", 0.8333, 1.0, 0.4348], ["Ga", 0.6667, 0.1667, 0.4348], ["Ga", 0.8333, 0.5, 0.4348], ["Ga", 0.0, 0.8333, 0.4348], ["Ga", 1.0, 0.3333, 0.4348], ["N", 0.0, 0.5, 0.4211], ["N", 0.1667, 0.8333, 0.4211], ["N", 0.0, 0.0, 0.4211], ["N", 0.1667, 0.3333, 0.4211], ["N", 0.3333, 0.6667, 0.4211], ["N", 0.3333, 0.1667, 0.4211], ["N", 0.5, 0.5, 0.4211], ["N", 0.6667, 0.8333, 0.4211], ["N", 0.5, 0.0, 0.4211], ["N", 0.6667, 0.3333, 0.4211], ["N", 0.8333, 0.6667, 0.4211], ["N", 0.8333, 0.1667, 0.4211], ["Ga", 0.0, 0.5, 0.3791], ["Ga", 0.1667, 0.8333, 0.3791], ["Ga", 0.0, 0.0, 0.3791], ["Ga", 0.1667, 0.3333, 0.3791], ["Ga", 0.3333, 0.6667, 0.3791], ["Ga", 0.3333, 0.1667, 0.3791], ["Ga", 0.5, 0.5, 0.3791], ["Ga", 0.6667, 0.8333, 0.3791], ["Ga", 0.5, 0.0, 0.3791], ["Ga", 0.6667, 0.3333, 0.3791], ["Ga", 0.8333, 0.6667, 0.3791], ["Ga", 0.8333, 0.1667, 0.3791], ["N", 0.1667, 0.6667, 0.3654], ["N", 0.3333, 1.0, 0.3654], ["N", 0.1667, 0.1667, 0.3654], ["N", 0.3333, 0.5, 0.3654], ["N", 0.5, 0.8333, 0.3654], ["N", 0.5, 0.3333, 0.3654], ["N", 0.6667, 0.6667, 0.3654], ["N", 0.8333, 1.0, 0.3654], ["N", 0.6667, 0.1667, 0.3654], ["N", 0.8333, 0.5, 0.3654], ["N", 0.0, 0.8333, 0.3654], ["N", 1.0, 0.3333, 0.3654], ["H", 0.3333, 1.0, 0.3435], ["H", 0.1667, 0.1667, 0.3435], ["H", 0.3333, 0.5, 0.3435], ["H", 0.5, 0.8333, 0.3435], ["H", 0.6667, 0.6667, 0.3435], ["H", 0.6667, 0.1667, 0.3435], ["H", 0.8333, 0.5, 0.3435], ["H", 0.0, 0.8333, 0.3435], ["H", 1.0, 0.3333, 0.3435], ["Ga", 0.9974, 0.4932, 0.9985], ["Ga", 0.1638, 0.8312, 0.0023], ["Ga", 0.9967, 0.9933, 0.9981], ["Ga", 0.1622, 0.3277, 0.9966], ["Ga", 0.3332, 0.6686, 0.9992], ["Ga", 0.3344, 0.1659, 0.0012], ["Ga", 0.4976, 0.5045, 0.0008], ["Ga", 0.6688, 0.8318, 0.9994], ["Ga", 0.4996, 0.9989, 0.0027], ["Ga", 0.6674, 0.3312, 0.0099], ["Ga", 0.8287, 0.6607, 0.9988], ["Ga", 0.8324, 0.1606, 0.9991], ["N", 0.1638, 0.6621, 0.0131], ["N", 0.3332, 0.9994, 0.0152], ["N", 0.1654, 0.1636, 0.0124], ["N", 0.3262, 0.4975, 0.0128], ["N", 0.5008, 0.8321, 0.014], ["N", 0.5002, 0.3349, 0.0142], ["N", 0.6664, 0.6659, 0.0141], ["N", 0.8337, 0.9965, 0.0137], ["N", 0.6663, 0.1636, 0.015], ["N", 0.835, 0.4984, 0.0143], ["N", 0.9947, 0.8269, 0.0137], ["N", 0.9988, 0.3288, 0.013], ["Ga", 0.1667, 0.6657, 0.0554], ["Ga", 0.3331, 0.9999, 0.0566], ["Ga", 0.1653, 0.1664, 0.0549], ["Ga", 0.3311, 0.4993, 0.055], ["Ga", 0.5003, 0.832, 0.0558], ["Ga", 0.4978, 0.3338, 0.057], ["Ga", 0.6672, 0.6673, 0.0557], ["Ga", 0.8336, 0.9992, 0.0553], ["Ga", 0.6674, 0.1641, 0.0573], ["Ga", 0.8369, 0.5032, 0.0567], ["Ga", 0.9989, 0.8331, 0.0555], ["Ga", 0.0005, 0.3328, 0.0549], ["N", 0.0, 0.5, 0.0695], ["N", 0.1667, 0.8333, 0.0695], ["N", 0.0, 0.0, 0.0695], ["N", 0.1667, 0.3333, 0.0695], ["N", 0.3333, 0.6667, 0.0695], ["N", 0.3333, 0.1667, 0.0695], ["N", 0.5, 0.5, 0.0695], ["N", 0.6667, 0.8333, 0.0695], ["N", 0.5, 0.0, 0.0695], ["N", 0.6667, 0.3333, 0.0695], ["N", 0.8333, 0.6667, 0.0695], ["N", 0.8333, 0.1667, 0.0695], ["Ga", 0.0, 0.5, 0.1114], ["Ga", 0.1667, 0.8333, 0.1114], ["Ga", 0.0, 0.0, 0.1114], ["Ga", 0.1667, 0.3333, 0.1114], ["Ga", 0.3333, 0.6667, 0.1114], ["Ga", 0.3333, 0.1667, 0.1114], ["Ga", 0.5, 0.5, 0.1114], ["Ga", 0.6667, 0.8333, 0.1114], ["Ga", 0.5, 0.0, 0.1114], ["Ga", 0.6667, 0.3333, 0.1114], ["Ga", 0.8333, 0.6667, 0.1114], ["Ga", 0.8333, 0.1667, 0.1114], ["N", 0.1667, 0.6667, 0.1252], ["N", 0.3333, 1.0, 0.1252], ["N", 0.1667, 0.1667, 0.1252], ["N", 0.3333, 0.5, 0.1252], ["N", 0.5, 0.8333, 0.1252], ["N", 0.5, 0.3333, 0.1252], ["N", 0.6667, 0.6667, 0.1252], ["N", 0.8333, 1.0, 0.1252], ["N", 0.6667, 0.1667, 0.1252], ["N", 0.8333, 0.5, 0.1252], ["N", 0.0, 0.8333, 0.1252], ["N", 1.0, 0.3333, 0.1252], ["Ga", 0.1667, 0.6667, 0.1672], ["Ga", 0.3333, 1.0, 0.1672], ["Ga", 0.1667, 0.1667, 0.1672], ["Ga", 0.3333, 0.5, 0.1672], ["Ga", 0.5, 0.8333, 0.1672], ["Ga", 0.5, 0.3333, 0.1672], ["Ga", 0.6667, 0.6667, 0.1672], ["Ga", 0.8333, 1.0, 0.1672], ["Ga", 0.6667, 0.1667, 0.1672], ["Ga", 0.8333, 0.5, 0.1672], ["Ga", 0.0, 0.8333, 0.1672], ["Ga", 1.0, 0.3333, 0.1672], ["N", 0.0, 0.5, 0.1809], ["N", 0.1667, 0.8333, 0.1809], ["N", 0.0, 0.0, 0.1809], ["N", 0.1667, 0.3333, 0.1809], ["N", 0.3333, 0.6667, 0.1809], ["N", 0.3333, 0.1667, 0.1809], ["N", 0.5, 0.5, 0.1809], ["N", 0.6667, 0.8333, 0.1809], ["N", 0.5, 0.0, 0.1809], ["N", 0.6667, 0.3333, 0.1809], ["N", 0.8333, 0.6667, 0.1809], ["N", 0.8333, 0.1667, 0.1809], ["Ga", 0.0, 0.5, 0.2229], ["Ga", 0.1667, 0.8333, 0.2229], ["Ga", 0.0, 0.0, 0.2229], ["Ga", 0.1667, 0.3333, 0.2229], ["Ga", 0.3333, 0.6667, 0.2229], ["Ga", 0.3333, 0.1667, 0.2229], ["Ga", 0.5, 0.5, 0.2229], ["Ga", 0.6667, 0.8333, 0.2229], ["Ga", 0.5, 0.0, 0.2229], ["Ga", 0.6667, 0.3333, 0.2229], ["Ga", 0.8333, 0.6667, 0.2229], ["Ga", 0.8333, 0.1667, 0.2229], ["N", 0.1667, 0.6667, 0.2366], ["N", 0.3333, 1.0, 0.2366], ["N", 0.1667, 0.1667, 0.2366], ["N", 0.3333, 0.5, 0.2366], ["N", 0.5, 0.8333, 0.2366], ["N", 0.5, 0.3333, 0.2366], ["N", 0.6667, 0.6667, 0.2366], ["N", 0.8333, 1.0, 0.2366], ["N", 0.6667, 0.1667, 0.2366], ["N", 0.8333, 0.5, 0.2366], ["N", 0.0, 0.8333, 0.2366], ["N", 1.0, 0.3333, 0.2366], ["H", 0.3333, 1.0, 0.2585], ["H", 0.1667, 0.1667, 0.2585], ["H", 0.3333, 0.5, 0.2585], ["H", 0.5, 0.8333, 0.2585], ["H", 0.6667, 0.6667, 0.2585], ["H", 0.6667, 0.1667, 0.2585], ["H", 0.8333, 0.5, 0.2585], ["H", 0.0, 0.8333, 0.2585], ["H", 1.0, 0.3333, 0.2585], ["O", 0.0675, 0.6337, 0.7538], ["La", 0.8587, 0.4926, 0.7871], ["La", 0.5349, 0.1015, 0.8902], ["La", 0.5318, 0.8019, 0.8663], ["Al", 0.0685, 0.6764, 0.7179], ["Al", 0.8223, 0.1861, 0.839], ["O", 0.6378, 0.6948, 0.8482], ["Al", 0.4757, 0.7006, 0.7922], ["O", 0.489, 0.9909, 0.9619], ["O", 0.0921, 0.972, 0.8189], ["O", 0.1871, 0.8539, 0.9633], ["La", 0.1345, 0.5205, 0.6671], ["La", 0.3339, 0.5063, 0.9287], ["O", 0.8083, 0.1495, 0.9612], ["O", 0.7588, 0.249, 0.8101], ["O", 0.0257, 0.0439, 0.6428], ["O", 0.9675, 0.6919, 0.9024], ["O", 0.8619, 0.0098, 0.7374], ["O", 0.4232, 0.2705, 0.7813], ["O", 0.3628, 0.1591, 0.9619], ["La", 0.7711, 0.098, 0.7735], ["O", 0.4861, 0.4975, 0.9622], ["O", 0.3372, 0.0257, 0.714], ["O", 0.5576, 0.0423, 0.6382], ["O", 0.1622, 0.001, 0.762], ["O", 0.0387, 0.8194, 0.713], ["O", 0.8566, 0.3281, 0.6289], ["O", 0.6552, 0.4486, 0.8151], ["O", 0.3788, 0.5728, 0.8797], ["O", 0.7031, 0.8608, 0.6442], ["Al", 0.8579, 0.3438, 0.7139], ["O", 0.3342, 0.6651, 0.7674], ["O", 0.9451, 0.5184, 0.7004], ["Al", 0.5182, 0.855, 0.948], ["O", 0.801, 0.6266, 0.9603], ["O", 0.5004, 0.487, 0.6442], ["Al", 0.2946, 0.8124, 0.8309], ["O", 0.1206, 0.2734, 0.7531], ["O", 0.3575, 0.1504, 0.6428], ["O", 0.2485, 0.329, 0.8387], ["O", 0.6522, 0.8271, 0.9598], ["O", 0.6673, 0.5538, 0.9003], ["O", 0.8027, 0.3185, 0.7497], ["La", 0.7401, 0.0873, 0.6669], ["La", 0.8086, 0.5022, 0.8708], ["La", 0.5218, 0.1714, 0.8158], ["O", 0.3025, 0.9928, 0.9135], ["O", 0.3543, 0.7013, 0.9589], ["La", 0.1541, 0.479, 0.8545], ["O", 0.0053, 0.9734, 0.8968], ["O", 0.7315, 0.675, 0.6922], ["O", 0.075, 0.5112, 0.8057], ["O", 0.3753, 0.9807, 0.8451], ["O", 0.1576, 0.3609, 0.6392], ["O", 0.2045, 0.8028, 0.7983], ["Al", 0.5514, 0.4491, 0.7872], ["O", 0.5491, 0.9232, 0.6911], ["O", 0.4605, 0.3561, 0.7047], ["La", 0.1707, 0.1323, 0.9286], ["O", 0.6496, 0.83, 0.7838], ["La", 0.4712, 0.4408, 0.8616], ["La", 0.83, 0.7927, 0.9275], ["O", 0.2843, 0.4776, 0.6921], ["La", 0.3528, 0.9399, 0.6653], ["Al", 0.1683, 0.9918, 0.7249], ["La", 0.1088, 0.8781, 0.8686], ["Al", 0.0927, 0.873, 0.7886], ["La", 0.9412, 0.8336, 0.6649], ["O", 0.9872, 0.487, 0.9593], ["O", 0.1548, 0.3128, 0.9566], ["La", 0.3556, 0.4617, 0.7369], ["O", 0.1189, 0.104, 0.7068], ["O", 0.9115, 0.7545, 0.7816], ["Al", 0.3393, 0.9967, 0.9503], ["O", 0.5239, 0.8816, 0.9114], ["O", 0.4579, 0.5352, 0.7902], ["La", 0.5349, 0.2366, 0.7357], ["O", 0.9171, 0.7015, 0.8436], ["O", 0.7158, 0.3066, 0.9124], ["O", 0.5582, 0.2762, 0.8605], ["O", 0.3411, 0.6943, 0.6434], ["La", 0.5997, 0.4064, 0.9381], ["O", 0.4037, 0.7449, 0.8215], ["O", 0.5425, 0.0541, 0.7653], ["La", 0.4301, 0.8548, 0.7335], ["La", 0.8274, 0.8302, 0.8216], ["La", 0.1608, 0.1968, 0.7994], ["La", 0.1239, 0.6712, 0.9294], ["La", 0.6702, 0.4581, 0.6719], ["O", 0.6701, 0.0536, 0.8559], ["La", 0.2606, 0.2622, 0.6672], ["O", 0.6563, 0.4987, 0.756], ["O", 0.2309, 0.7251, 0.7016], ["O", 0.9474, 0.2531, 0.7032], ["La", 0.9127, 0.2918, 0.9266], ["O", 0.1372, 0.8173, 0.6432], ["O", 0.9904, 0.9737, 0.9591], ["Al", 0.1768, 0.641, 0.7816], ["O", 0.6957, 0.2626, 0.6948], ["O", 0.1987, 0.7139, 0.8605], ["O", 0.1229, 0.48, 0.9074], ["O", 0.3772, 0.3323, 0.9088], ["Al", 0.0141, 0.1621, 0.7251], ["O", 0.9136, 0.3264, 0.8629], ["O", 0.9027, 0.1084, 0.8171], ["La", 0.7565, 0.7512, 0.7407], ["O", 0.8254, 0.6238, 0.6396], ["O", 0.5257, 0.694, 0.7259], ["La", 0.5222, 0.6877, 0.6738]]}, "structure_after_r2scan": {"lattice_angstrom": [[9.567, 5.524, 0.0], [-9.567, 5.524, 0.0], [0.0, 0.0, 46.608]], "sites_fractional": [["Ga", 0.9841, 0.4806, 0.5999], ["Ga", 0.1569, 0.827, 0.6038], ["Ga", 0.0069, 0.015, 0.6039], ["Ga", 0.1719, 0.3398, 0.601], ["Ga", 0.3353, 0.6705, 0.6039], ["Ga", 0.3391, 0.1621, 0.6039], ["Ga", 0.5029, 0.5018, 0.6046], ["Ga", 0.6742, 0.8419, 0.6047], ["Ga", 0.5065, 0.0024, 0.6003], ["Ga", 0.6758, 0.3319, 0.5971], ["Ga", 0.8313, 0.6644, 0.6014], ["Ga", 0.84, 0.1874, 0.5991], ["N", 0.1582, 0.6582, 0.5905], ["N", 0.3311, 0.9922, 0.5891], ["N", 0.1777, 0.1733, 0.5888], ["N", 0.3408, 0.5066, 0.5889], ["N", 0.5039, 0.8336, 0.5888], ["N", 0.5058, 0.334, 0.5898], ["N", 0.6669, 0.6706, 0.5894], ["N", 0.8373, 0.0124, 0.5897], ["N", 0.6669, 0.1661, 0.5848], ["N", 0.8338, 0.5024, 0.5859], ["N", 0.9969, 0.8386, 0.5893], ["N", 0.0102, 0.3358, 0.5844], ["Ga", 0.166, 0.6657, 0.5474], ["Ga", 0.3325, 0.9988, 0.547], ["Ga", 0.168, 0.1674, 0.547], ["Ga", 0.3347, 0.5015, 0.5471], ["Ga", 0.5008, 0.8326, 0.547], ["Ga", 0.4994, 0.3336, 0.5469], ["Ga", 0.666, 0.6673, 0.5473], ["Ga", 0.8338, 0.0011, 0.5472], ["Ga", 0.6663, 0.1658, 0.5441], ["Ga", 0.8341, 0.5014, 0.5447], ["Ga", 0.9999, 0.8346, 0.5472], ["Ga", 0.0017, 0.3336, 0.5442], ["N", 0.0, 0.5, 0.5325], ["N", 0.1667, 0.8333, 0.5325], ["N", 0.0, 0.0, 0.5325], ["N", 0.1667, 0.3333, 0.5325], ["N", 0.3333, 0.6667, 0.5325], ["N", 0.3333, 0.1667, 0.5325], ["N", 0.5, 0.5, 0.5325], ["N", 0.6667, 0.8333, 0.5325], ["N", 0.5, 0.0, 0.5325], ["N", 0.6667, 0.3333, 0.5325], ["N", 0.8333, 0.6667, 0.5325], ["N", 0.8333, 0.1667, 0.5325], ["Ga", 0.0, 0.5, 0.4905], ["Ga", 0.1667, 0.8333, 0.4905], ["Ga", 0.0, 0.0, 0.4905], ["Ga", 0.1667, 0.3333, 0.4905], ["Ga", 0.3333, 0.6667, 0.4905], ["Ga", 0.3333, 0.1667, 0.4905], ["Ga", 0.5, 0.5, 0.4905], ["Ga", 0.6667, 0.8333, 0.4905], ["Ga", 0.5, 0.0, 0.4905], ["Ga", 0.6667, 0.3333, 0.4905], ["Ga", 0.8333, 0.6667, 0.4905], ["Ga", 0.8333, 0.1667, 0.4905], ["N", 0.1667, 0.6667, 0.4768], ["N", 0.3333, 1.0, 0.4768], ["N", 0.1667, 0.1667, 0.4768], ["N", 0.3333, 0.5, 0.4768], ["N", 0.5, 0.8333, 0.4768], ["N", 0.5, 0.3333, 0.4768], ["N", 0.6667, 0.6667, 0.4768], ["N", 0.8333, 1.0, 0.4768], ["N", 0.6667, 0.1667, 0.4768], ["N", 0.8333, 0.5, 0.4768], ["N", 0.0, 0.8333, 0.4768], ["N", 1.0, 0.3333, 0.4768], ["Ga", 0.1667, 0.6667, 0.4348], ["Ga", 0.3333, 1.0, 0.4348], ["Ga", 0.1667, 0.1667, 0.4348], ["Ga", 0.3333, 0.5, 0.4348], ["Ga", 0.5, 0.8333, 0.4348], ["Ga", 0.5, 0.3333, 0.4348], ["Ga", 0.6667, 0.6667, 0.4348], ["Ga", 0.8333, 1.0, 0.4348], ["Ga", 0.6667, 0.1667, 0.4348], ["Ga", 0.8333, 0.5, 0.4348], ["Ga", 0.0, 0.8333, 0.4348], ["Ga", 1.0, 0.3333, 0.4348], ["N", 0.0, 0.5, 0.4211], ["N", 0.1667, 0.8333, 0.4211], ["N", 0.0, 0.0, 0.4211], ["N", 0.1667, 0.3333, 0.4211], ["N", 0.3333, 0.6667, 0.4211], ["N", 0.3333, 0.1667, 0.4211], ["N", 0.5, 0.5, 0.4211], ["N", 0.6667, 0.8333, 0.4211], ["N", 0.5, 0.0, 0.4211], ["N", 0.6667, 0.3333, 0.4211], ["N", 0.8333, 0.6667, 0.4211], ["N", 0.8333, 0.1667, 0.4211], ["Ga", 0.0, 0.5, 0.3791], ["Ga", 0.1667, 0.8333, 0.3791], ["Ga", 0.0, 0.0, 0.3791], ["Ga", 0.1667, 0.3333, 0.3791], ["Ga", 0.3333, 0.6667, 0.3791], ["Ga", 0.3333, 0.1667, 0.3791], ["Ga", 0.5, 0.5, 0.3791], ["Ga", 0.6667, 0.8333, 0.3791], ["Ga", 0.5, 0.0, 0.3791], ["Ga", 0.6667, 0.3333, 0.3791], ["Ga", 0.8333, 0.6667, 0.3791], ["Ga", 0.8333, 0.1667, 0.3791], ["N", 0.1667, 0.6667, 0.3654], ["N", 0.3333, 1.0, 0.3654], ["N", 0.1667, 0.1667, 0.3654], ["N", 0.3333, 0.5, 0.3654], ["N", 0.5, 0.8333, 0.3654], ["N", 0.5, 0.3333, 0.3654], ["N", 0.6667, 0.6667, 0.3654], ["N", 0.8333, 1.0, 0.3654], ["N", 0.6667, 0.1667, 0.3654], ["N", 0.8333, 0.5, 0.3654], ["N", 0.0, 0.8333, 0.3654], ["N", 1.0, 0.3333, 0.3654], ["H", 0.3333, 1.0, 0.3435], ["H", 0.1667, 0.1667, 0.3435], ["H", 0.3333, 0.5, 0.3435], ["H", 0.5, 0.8333, 0.3435], ["H", 0.6667, 0.6667, 0.3435], ["H", 0.6667, 0.1667, 0.3435], ["H", 0.8333, 0.5, 0.3435], ["H", 0.0, 0.8333, 0.3435], ["H", 1.0, 0.3333, 0.3435], ["Ga", 0.998, 0.4944, 0.9983], ["Ga", 0.1633, 0.8311, 0.0022], ["Ga", 0.9963, 0.9931, 0.9978], ["Ga", 0.1617, 0.3277, 0.9963], ["Ga", 0.333, 0.6688, 0.999], ["Ga", 0.334, 0.166, 0.0011], ["Ga", 0.4976, 0.5051, 0.0005], ["Ga", 0.6689, 0.8324, 0.9992], ["Ga", 0.4992, 0.9992, 0.0025], ["Ga", 0.6676, 0.3318, 0.009], ["Ga", 0.828, 0.6607, 0.9986], ["Ga", 0.8325, 0.1616, 0.9988], ["N", 0.1643, 0.6629, 0.0133], ["N", 0.333, 0.9996, 0.0152], ["N", 0.1651, 0.1637, 0.0124], ["N", 0.326, 0.4978, 0.0128], ["N", 0.5009, 0.8326, 0.014], ["N", 0.5002, 0.3354, 0.0141], ["N", 0.6661, 0.6665, 0.0142], ["N", 0.8339, 0.9973, 0.0136], ["N", 0.6659, 0.164, 0.0149], ["N", 0.8351, 0.4987, 0.0143], ["N", 0.9944, 0.827, 0.0137], ["N", 0.9988, 0.3295, 0.0129], ["Ga", 0.1667, 0.6657, 0.0552], ["Ga", 0.3331, 0.9999, 0.0564], ["Ga", 0.1651, 0.1664, 0.0546], ["Ga", 0.3308, 0.4993, 0.0548], ["Ga", 0.5003, 0.8321, 0.0556], ["Ga", 0.4979, 0.3339, 0.0566], ["Ga", 0.6672, 0.6674, 0.0554], ["Ga", 0.8336, 0.9993, 0.055], ["Ga", 0.6673, 0.1643, 0.0569], ["Ga", 0.8368, 0.5031, 0.0564], ["Ga", 0.9987, 0.8331, 0.0552], ["Ga", 0.0006, 0.333, 0.0546], ["N", 0.0, 0.5, 0.0695], ["N", 0.1667, 0.8333, 0.0695], ["N", 0.0, 0.0, 0.0695], ["N", 0.1667, 0.3333, 0.0695], ["N", 0.3333, 0.6667, 0.0695], ["N", 0.3333, 0.1667, 0.0695], ["N", 0.5, 0.5, 0.0695], ["N", 0.6667, 0.8333, 0.0695], ["N", 0.5, 0.0, 0.0695], ["N", 0.6667, 0.3333, 0.0695], ["N", 0.8333, 0.6667, 0.0695], ["N", 0.8333, 0.1667, 0.0695], ["Ga", 0.0, 0.5, 0.1114], ["Ga", 0.1667, 0.8333, 0.1114], ["Ga", 0.0, 0.0, 0.1114], ["Ga", 0.1667, 0.3333, 0.1114], ["Ga", 0.3333, 0.6667, 0.1114], ["Ga", 0.3333, 0.1667, 0.1114], ["Ga", 0.5, 0.5, 0.1114], ["Ga", 0.6667, 0.8333, 0.1114], ["Ga", 0.5, 0.0, 0.1114], ["Ga", 0.6667, 0.3333, 0.1114], ["Ga", 0.8333, 0.6667, 0.1114], ["Ga", 0.8333, 0.1667, 0.1114], ["N", 0.1667, 0.6667, 0.1252], ["N", 0.3333, 1.0, 0.1252], ["N", 0.1667, 0.1667, 0.1252], ["N", 0.3333, 0.5, 0.1252], ["N", 0.5, 0.8333, 0.1252], ["N", 0.5, 0.3333, 0.1252], ["N", 0.6667, 0.6667, 0.1252], ["N", 0.8333, 1.0, 0.1252], ["N", 0.6667, 0.1667, 0.1252], ["N", 0.8333, 0.5, 0.1252], ["N", 0.0, 0.8333, 0.1252], ["N", 1.0, 0.3333, 0.1252], ["Ga", 0.1667, 0.6667, 0.1672], ["Ga", 0.3333, 1.0, 0.1672], ["Ga", 0.1667, 0.1667, 0.1672], ["Ga", 0.3333, 0.5, 0.1672], ["Ga", 0.5, 0.8333, 0.1672], ["Ga", 0.5, 0.3333, 0.1672], ["Ga", 0.6667, 0.6667, 0.1672], ["Ga", 0.8333, 1.0, 0.1672], ["Ga", 0.6667, 0.1667, 0.1672], ["Ga", 0.8333, 0.5, 0.1672], ["Ga", 0.0, 0.8333, 0.1672], ["Ga", 1.0, 0.3333, 0.1672], ["N", 0.0, 0.5, 0.1809], ["N", 0.1667, 0.8333, 0.1809], ["N", 0.0, 0.0, 0.1809], ["N", 0.1667, 0.3333, 0.1809], ["N", 0.3333, 0.6667, 0.1809], ["N", 0.3333, 0.1667, 0.1809], ["N", 0.5, 0.5, 0.1809], ["N", 0.6667, 0.8333, 0.1809], ["N", 0.5, 0.0, 0.1809], ["N", 0.6667, 0.3333, 0.1809], ["N", 0.8333, 0.6667, 0.1809], ["N", 0.8333, 0.1667, 0.1809], ["Ga", 0.0, 0.5, 0.2229], ["Ga", 0.1667, 0.8333, 0.2229], ["Ga", 0.0, 0.0, 0.2229], ["Ga", 0.1667, 0.3333, 0.2229], ["Ga", 0.3333, 0.6667, 0.2229], ["Ga", 0.3333, 0.1667, 0.2229], ["Ga", 0.5, 0.5, 0.2229], ["Ga", 0.6667, 0.8333, 0.2229], ["Ga", 0.5, 0.0, 0.2229], ["Ga", 0.6667, 0.3333, 0.2229], ["Ga", 0.8333, 0.6667, 0.2229], ["Ga", 0.8333, 0.1667, 0.2229], ["N", 0.1667, 0.6667, 0.2366], ["N", 0.3333, 1.0, 0.2366], ["N", 0.1667, 0.1667, 0.2366], ["N", 0.3333, 0.5, 0.2366], ["N", 0.5, 0.8333, 0.2366], ["N", 0.5, 0.3333, 0.2366], ["N", 0.6667, 0.6667, 0.2366], ["N", 0.8333, 1.0, 0.2366], ["N", 0.6667, 0.1667, 0.2366], ["N", 0.8333, 0.5, 0.2366], ["N", 0.0, 0.8333, 0.2366], ["N", 1.0, 0.3333, 0.2366], ["H", 0.3333, 1.0, 0.2585], ["H", 0.1667, 0.1667, 0.2585], ["H", 0.3333, 0.5, 0.2585], ["H", 0.5, 0.8333, 0.2585], ["H", 0.6667, 0.6667, 0.2585], ["H", 0.6667, 0.1667, 0.2585], ["H", 0.8333, 0.5, 0.2585], ["H", 0.0, 0.8333, 0.2585], ["H", 1.0, 0.3333, 0.2585], ["O", 0.0637, 0.635, 0.7538], ["La", 0.8552, 0.4939, 0.7874], ["La", 0.5329, 0.1031, 0.8901], ["La", 0.5273, 0.8026, 0.8659], ["Al", 0.0647, 0.6779, 0.7179], ["Al", 0.82, 0.1859, 0.8391], ["O", 0.6356, 0.6968, 0.8482], ["Al", 0.4717, 0.7014, 0.7921], ["O", 0.4872, 0.9901, 0.9619], ["O", 0.0873, 0.9706, 0.8188], ["O", 0.1866, 0.8532, 0.9634], ["La", 0.1326, 0.5218, 0.6679], ["La", 0.3315, 0.5052, 0.9283], ["O", 0.8054, 0.152, 0.9611], ["O", 0.7567, 0.2512, 0.8105], ["O", 0.0227, 0.0427, 0.6428], ["O", 0.9659, 0.6917, 0.9024], ["O", 0.8575, 0.0111, 0.7371], ["O", 0.4189, 0.2712, 0.7812], ["O", 0.3613, 0.1584, 0.9618], ["La", 0.768, 0.0995, 0.7736], ["O", 0.484, 0.4985, 0.9621], ["O", 0.3326, 0.0268, 0.7138], ["O", 0.5546, 0.0429, 0.6382], ["O", 0.1577, 0.0015, 0.762], ["O", 0.0346, 0.8205, 0.7129], ["O", 0.8506, 0.3256, 0.6285], ["O", 0.6506, 0.4488, 0.8152], ["O", 0.3768, 0.574, 0.8798], ["O", 0.7017, 0.8624, 0.6443], ["Al", 0.8546, 0.3457, 0.7139], ["O", 0.3296, 0.6643, 0.7674], ["O", 0.942, 0.5201, 0.7003], ["Al", 0.5174, 0.8548, 0.9479], ["O", 0.797, 0.6239, 0.9604], ["O", 0.4975, 0.4875, 0.6443], ["Al", 0.2905, 0.8129, 0.8307], ["O", 0.1166, 0.2736, 0.7531], ["O", 0.3542, 0.1514, 0.643], ["O", 0.249, 0.334, 0.8379], ["O", 0.6526, 0.8289, 0.9597], ["O", 0.6656, 0.554, 0.9005], ["O", 0.7993, 0.32, 0.7497], ["La", 0.7367, 0.0891, 0.6675], ["La", 0.8063, 0.4986, 0.8707], ["La", 0.5188, 0.1719, 0.8158], ["O", 0.2996, 0.9913, 0.9134], ["O", 0.3543, 0.7011, 0.959], ["La", 0.152, 0.4794, 0.8542], ["O", 0.0013, 0.973, 0.8965], ["O", 0.7292, 0.6774, 0.6923], ["O", 0.0709, 0.5119, 0.8058], ["O", 0.3705, 0.9812, 0.8451], ["O", 0.1542, 0.3614, 0.6393], ["O", 0.2001, 0.8027, 0.7982], ["Al", 0.5475, 0.4492, 0.7872], ["O", 0.5463, 0.9246, 0.6913], ["O", 0.4574, 0.3571, 0.7046], ["La", 0.1688, 0.1308, 0.9281], ["O", 0.6451, 0.8313, 0.7835], ["La", 0.4713, 0.4443, 0.8611], ["La", 0.8289, 0.7896, 0.9269], ["O", 0.2816, 0.4788, 0.6925], ["La", 0.3498, 0.9412, 0.6659], ["Al", 0.1638, 0.9929, 0.7249], ["La", 0.1042, 0.876, 0.8678], ["Al", 0.0885, 0.8727, 0.7883], ["La", 0.9384, 0.8335, 0.6653], ["O", 0.9908, 0.4906, 0.9592], ["O", 0.153, 0.3111, 0.9565], ["La", 0.3532, 0.4614, 0.7375], ["O", 0.1147, 0.1053, 0.7067], ["O", 0.9077, 0.754, 0.7813], ["Al", 0.3376, 0.9962, 0.9501], ["O", 0.5203, 0.8798, 0.9114], ["O", 0.4559, 0.5371, 0.7901], ["La", 0.5307, 0.2365, 0.736], ["O", 0.9126, 0.6972, 0.843], ["O", 0.7156, 0.3077, 0.9124], ["O", 0.556, 0.2776, 0.8609], ["O", 0.3381, 0.695, 0.6434], ["La", 0.5964, 0.4059, 0.9374], ["O", 0.399, 0.7451, 0.8213], ["O", 0.5392, 0.0548, 0.7654], ["La", 0.4266, 0.8552, 0.734], ["La", 0.8225, 0.8287, 0.8212], ["La", 0.1562, 0.1963, 0.7994], ["La", 0.1258, 0.6745, 0.9283], ["La", 0.6673, 0.46, 0.6727], ["O", 0.6669, 0.0543, 0.8558], ["La", 0.2593, 0.2644, 0.6679], ["O", 0.6516, 0.4985, 0.756], ["O", 0.2271, 0.7265, 0.7015], ["O", 0.9442, 0.2552, 0.703], ["La", 0.913, 0.2947, 0.9263], ["O", 0.1352, 0.817, 0.6432], ["O", 0.9897, 0.9715, 0.959], ["Al", 0.1725, 0.641, 0.7815], ["O", 0.6931, 0.2655, 0.6946], ["O", 0.1966, 0.7149, 0.8606], ["O", 0.121, 0.4806, 0.907], ["O", 0.3746, 0.3312, 0.9089], ["Al", 0.0102, 0.1634, 0.7251], ["O", 0.9125, 0.3246, 0.8632], ["O", 0.8995, 0.1083, 0.817], ["La", 0.7528, 0.7518, 0.7411], ["O", 0.8235, 0.6241, 0.6397], ["O", 0.5219, 0.6945, 0.7259], ["La", 0.519, 0.6897, 0.6743]]}, "definitions": "The barrier for holes is the channel's valence edge less the insulator's, and that for electrons is the insulator's conduction edge less the channel's. By our own rule, the glass's valence edge passes over one filled level for every 20 anions, which in oxides usually puts it 0.2 to 0.7 eV under the highest, and with nitrogen can put it further. Its conduction edge passes over up to as many empty levels that are spread over fewer than ten atoms.", "run_times": ["r²SCAN and HSE06 on the channel's crystal (4 atoms): 11 s on 16 vCPUs (Intel Xeon).", "melt, quench and vibrations of the glass with PET-MAD, 6 runs (100 atoms): 1,392 to 1,941 s each on 4 vCPUs (AMD EPYC).", "r²SCAN relaxation of the glass in the DFT code, 6 runs (100 atoms): 110 to 1,092 s each on 16 vCPUs (AMD EPYC, Intel Xeon).", "levels of the glass in the DFT code, once with HSE06 and twice with dielectric-dependent PBE0, 6 runs (100 atoms): 223 to 820 s each on 16 vCPUs (AMD EPYC, Intel Xeon).", "melt and quench of the insulator on the channel with PET-MAD, 10 runs (277 atoms): 650 to 2,382 s each on 16 vCPUs (AMD EPYC, Intel Xeon).", "r²SCAN relaxation of the stack in the DFT code, 10 runs (367 atoms): 335 to 1,178 s each on 16 vCPUs (AMD EPYC, Intel Xeon)."]}